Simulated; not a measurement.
{"formula": "V2Rh3Pt3", "space_group": "Pmmm", "property": "relaxed structure and formation energy", "method": {"name": "r²SCAN", "program": "dft", "known_error": "On magnetic metals in our tests, it missed measured formation enthalpies by 0.08 eV per atom and volumes by 2% on average. Its competing phases and elements may have used any of our builds. Put on one zero, their energies agreed within 0.13 meV per atom in nine of ten, but about one magnetic run in fifty ended in another state."}, "notes": ["A learned potential took the relaxation's first steps, and DFT finished it. No distortion of lower symmetry was looked for, except any that an order of spins or orbitals brings, so the crystal may be unstable against one.", "The values with spin–orbit coupling rest on a further run, with no atom moved and the spins started along c. All the others leave it out.", "The hull is built from a list of measured and predicted phases of these elements, in the same method. Most of those were relaxed by a learned potential and then loosely by DFT, which in a few left the potential's cell as it was.", "In our tests the cohesive energies of 22 transition metals missed by 0.4 eV per atom on average, and a compound carries its elements' errors in proportion.", "The states at the Fermi level are averaged over about 0.1 eV.", "A label such as Rh1 counts that element's sites, in the structure's order.", "The formation energy is relative to bcc V, fcc Rh and fcc Pt.", "r²SCAN can give a metal moments that are too large, or that the real one lacks, and can choose the wrong order."], "structure": {"cell": {"a": 3.834, "b": 3.875, "c": 7.593}, "sites": [["V", "2q", 0, 0, 0.2451], ["Rh", "1b", 0.5, 0, 0], ["Rh", "1d", 0.5, 0, 0.5], ["Rh", "1e", 0, 0.5, 0], ["Pt", "1g", 0, 0.5, 0.5], ["Pt", "2t", 0.5, 0.5, 0.2477]], "relaxed_in": "r²SCAN", "before_relaxation": {"source": "a calculated one from the Alexandria database", "space_group": "Pmmm", "cell": {"a": 3.862, "b": 3.892, "c": 7.664}, "sites": [["V", "2q", 0, 0, 0.245], ["Rh", "1b", 0.5, 0, 0], ["Rh", "1d", 0.5, 0, 0.5], ["Rh", "1e", 0, 0.5, 0], ["Pt", "1g", 0, 0.5, 0.5], ["Pt", "2t", 0.5, 0.5, 0.2478]]}}, "values": {"formation_energy_eV_per_atom": -0.485, "energy_above_hull_meV_per_atom": 0, "cohesive_energy_eV_per_atom": 5.82, "band_gap_eV": 0.0, "states_at_fermi_level_per_eV_per_atom": 0.96, "unenhanced_sommerfeld_coefficient_mJ_per_K2_per_mol_of_atoms": 2.27, "density_g_per_cm3": 14.66, "volume_Å3_per_atom": 14.1, "magnetic_order": "ferromagnetic", "kind_of_order_is_decided_in_this_method": true, "net_moment_μB_per_formula_unit": 1.09, "formation_energy_with_spin_orbit_eV_per_atom": -0.483, "band_gap_with_spin_orbit_eV": 0.0, "states_at_fermi_level_with_spin_orbit_per_eV_per_atom": 0.96, "dimensions_of_bonding": 3, "is_polar": false, "nearest_neighbours_Å": {"V–Rh": 2.67, "Rh–Pt": 2.69, "Pt–Pt": 2.71}, "neighbours": {"V": "6 Rh (2 at 2.67, 2 at 2.69 and 2 at 2.72 Å) and 6 Pt (4 at 2.73 and 2 at 2.74 Å) [cuboctahedron]", "Rh1": "4 V at 2.67 Å, 4 Pt at 2.70 Å and 4 Rh at 2.73 Å [cuboctahedron]", "Rh2": "4 V at 2.72 Å and 8 Pt (4 at 2.72 and 4 at 2.73 Å) [cuboctahedron]", "Rh3": "4 Pt at 2.69 Å, 4 V at 2.69 Å and 4 Rh at 2.73 Å [cuboctahedron]", "Pt1": "4 Pt at 2.71 Å, 4 Rh at 2.73 Å and 4 V at 2.74 Å [cuboctahedron]", "Pt2": "6 Rh (2 at 2.69, 2 at 2.70 and 2 at 2.72 Å), 2 Pt at 2.71 Å and 4 V at 2.73 Å [cuboctahedron]"}, "shortest_distances_of_other_pairs_Å": {"V–V": 3.72}, "lowest_mixture_of_other_formulas": [{"formula": "V2Rh5Pt", "space_group": "Amm2", "share_of_atoms": 0.6, "formation_energy_eV_per_atom": -0.453, "structure_is_from": "OQMD"}, {"formula": "VPt3", "space_group": "Pm-3m", "share_of_atoms": 0.4, "formation_energy_eV_per_atom": -0.524, "structure_is_from": "the Materials Project"}], "energy_above_that_mixture_meV_per_atom": -4}, "notes_on_the_results": {"notes": ["Another structure of this formula, one from OQMD in space group Pm, lies 5 meV per atom above the crystal, which counts as a tie, and has nearly the same volume."]}, "run_times": {"relaxation_and_ground_state": ["The learned potential PET-OMat, first guess at the structure, which DFT may not use (8 atoms): 9 s on 4 vCPUs (AMD EPYC).", "r²SCAN single point, 2 runs (8 atoms, spin-polarised): 26 s (72 k-points) and 39 s (392 k-points, light settings) on 4 vCPUs (AMD EPYC).", "r²SCAN single point (16 atoms, 192 k-points, spin-polarised, light settings): 31 s on 16 vCPUs (AMD EPYC).", "r²SCAN relaxation, 5 runs (spin-polarised): from 13 s (8 atoms, 320 k-points, 4 steps) to 41 s (16 atoms, 400 k-points, 5 steps) on 16 vCPUs (AMD EPYC), summing to 1.9 min.", "r²SCAN single point, 6 runs (8 atoms, light settings): from 10 s (392 k-points) to 26 s (392 k-points, spin-polarised) on 4 vCPUs, summing to 2.0 min.", "r²SCAN single point, 17 runs (spin-polarised): from 9 s (16 atoms, 192 k-points, light settings) to 29 s (16 atoms, 400 k-points) on 16 vCPUs (AMD EPYC), summing to 4.3 min.", "r²SCAN single point with band energies (8 atoms, 800 k-points, bands at 304 k-points, spin-polarised): 23 s on 16 vCPUs (AMD EPYC).", "r²SCAN single point with density of states (8 atoms, 160 k-points, 1,280-point k-mesh for the density of states, spin-polarised): 13 s on 16 vCPUs (AMD EPYC).", "r²SCAN+SOC single point with density of states (8 atoms, 160 k-points, 1,280-point k-mesh for the density of states): 45 s on 16 vCPUs (AMD EPYC).", "Together these used 2.4 vCPU-hours."]}}